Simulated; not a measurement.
{"formula": "La2OS2", "space_group": "P2_1/c", "property": "spin–orbit splittings at the band edges", "method": {"name": "r²SCAN with spin–orbit coupling", "program": "dft", "known_error": "In our tests on 11 semiconductors with no atom heavier than tellurium, r²SCAN's split-off energies were typically 5% under the measured ones (in Carrier and Wei, arXiv:cond-mat/0403409), while its gaps are usually too narrow, and its spin splittings have had only one test against measurement (Sakano et al., arXiv:1205.3005)."}, "notes": ["The bands, and so the gap, were made self-consistent with spin–orbit coupling, with no atom moved.", "The crystal has an inversion, which with time reversal keeps every level twofold, so no band's spins are split.", "Coordinates of k are in the reciprocal axes of the conventional cell.", "The remaining notes are on the crystal's structure and ground state.", "The gap in r²SCAN is typically 20 to 30% too narrow, by our tests."], "caution": "The crystal's structure or ground state is in some doubt; see the notes after the results.", "values": {"r²SCAN_gap_without_the_coupling_eV": 2.74, "r²SCAN_gap_with_the_coupling_eV": 2.74, "valence_top_at": "Γ", "conduction_bottom_at": "near k = (0.5, 0.38, 0)", "valence_spin_splitting_meV": 0, "valence_spin_splitting_coefficient_α_eV_Å": 0, "conduction_spin_splitting_meV": 0, "conduction_spin_splitting_coefficient_α_eV_Å": 0}, "structure": {"cell": {"a": 8.712, "b": 7.338, "c": 7.202, "beta": 98.09}, "sites": [["La", "4e", 0.083, 0.1306, 0.3098], ["La", "4e", 0.3606, 0.5558, 0.2474], ["O", "4e", 0.117, 0.0876, 0.65], ["S", "4e", 0.1717, 0.6522, 0.554], ["S", "4e", 0.421, 0.2269, 0.4731]], "relaxed_in": "r²SCAN", "starting_structure": "a calculated one from the Materials Project"}, "ground_state": {"method": "r²SCAN", "program": "dft", "energy_above_hull_meV_per_atom": 0, "magnetic_order": "none"}, "notes_on_the_results": {"notes": ["Without the coupling, neither edge is a threefold level that lies clear of the other bands, so no split-off energy is given.", "The remaining notes are on the crystal's structure and ground state.", "Learned potentials relaxed some other structures of this formula and put them higher, and DFT didn't calculate them, so one may still be lower."]}, "run_times": {"this_property": ["r²SCAN+SOC single point with band energies (20 atoms, 24 k-points, with a search for the band edges over many further k-points): 29 s on 16 vCPUs (AMD EPYC)."]}}